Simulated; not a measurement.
{"formula": "CuMg2O3", "space_group": "C2/m", "property": "surface energy and band edges", "of": {"face": "(0 0 1)", "termination": "Mg, with O at 0.15 Å beneath it as cut"}, "method": {"name": "r²SCAN on a slab, with HSE06 for the band edges that are marked so", "program": "dft", "known_error": "Magnets with a gap are untested, and on ten faces of other crystals ionisation energies were on average 0.8 eV too low in r²SCAN and 0.4 eV off in HSE06, and up to 1.7 and 1.1 too low."}, "notes": ["The slab was started in the crystal's magnetic order, and no other was tried at the face.", "The moments are sizes, for each element's outermost atoms, however deep those lie. Each is within a sphere whose radius is about 0.4 of its atom's shortest bond, so a change in that bond at the face changes the value by that alone.", "The cut breaks 21.0 Mg–O (2.08 to 2.28 Å) and 10.5 Cu–O (2.42 Å) bonds per nm², for the two new faces together.", "The slab's atoms weren't shaken in DFT, so any distortion that orders the orbitals at the face may have been missed. In our tests with a U on six faces whose ions have a choice of orbitals, shaking lowered two surface energies, by 12 and 23%.", "The slab is bare and stoichiometric. A learned potential (PET-OMat) chose its cut and starting positions, from which r²SCAN relaxed it, with its middle held. A reconstruction may have been missed.", "The remaining notes are on the crystal's structure and ground state.", "r²SCAN can choose the wrong magnetic order, or give one to a crystal that really has none."], "caution": "The crystal's structure or ground state is in some doubt; see the notes after the results.", "structure": {"cell": {"a": 9.27, "b": 4.115, "c": 3.043, "beta": 102.52}, "sites": [["Cu", "2a", 0, 0, 0], ["Mg", "4i", 0.3323, 0, 0.3323], ["O", "2b", 0, 0.5, 0], ["O", "4i", 0.1732, 0, 0.7184]], "relaxed_in": "r²SCAN", "starting_structure": "a calculated one from the Open Quantum Materials Database", "slab": {"atoms": 144, "thickness_A": 17.8, "surface_cell": {"a": 8.23, "b": 9.27, "gamma": 90.0}}}, "values": {"surface_energy_J_per_m2": 1.09, "ionisation_energy_eV": 3.82, "electron_affinity_eV": 2.79, "ionisation_energy_hse06_eV": 4.91, "electron_affinity_hse06_eV": 1.46, "gap_at_face_eV": 1.03, "tensile_surface_stress_averaged_over_directions_N_per_m": 1.5, "outer_atoms_move_out_from_slab_middle_A": {"Mg": -0.09}, "moment_within_spheres_of_topmost_atoms_μB": {"Cu": 0.53}, "their_moment_within_spheres_in_the_crystal_μB": {"Cu": 0.59}}, "ground_state": {"method": "r²SCAN", "program": "dft", "energy_above_hull_meV_per_atom": 60, "magnetic_order": "antiferromagnetic"}, "notes_on_the_results": {"notes": ["The remaining notes are on the crystal's structure and ground state.", "The crystal's relaxation began in space group Immm with 6 atoms in the primitive cell, and didn't keep that symmetry.", "Against the structure on which the magnetic orders were first compared, the lowest one's relaxation strains the crystal by up to 7.3% and shifts atoms by up to 0.14 Å.", "Without a U, the gap in r²SCAN of a compound with moments on an open d shell can be several times too narrow."]}, "run_times": {"this_property": ["The learned potential PET-OMat, first guess at the structure, which DFT may not use (24 atoms): 13 s on 4 vCPUs (AMD EPYC).", "The learned potential PET-OMat, screening and relaxations of candidate slabs, 4 runs: from 58 s (at most 96 atoms, 1 face) to 5.4 min (at most 200 atoms, 8 faces) on 16 vCPUs (AMD EPYC), summing to 11 min.", "r²SCAN relaxation in a fixed cell, 6 runs (spin-polarised, cell with vacuum): from 27 s (48 atoms, 9 k-points, 6 steps) to 2.2 min (144 atoms, 4 k-points, 5 steps) on 16 vCPUs (AMD EPYC), summing to 6.4 min.", "r²SCAN single point, 12 runs (spin-polarised): from 12 s (24 atoms, 72 k-points) to 2.5 min (144 atoms, 9 k-points, cell with vacuum) on 16 vCPUs (AMD EPYC), summing to 10 min.", "r²SCAN single point with band energies, 4 runs (spin-polarised): from 7 s (24 atoms, 36 k-points, bands at 1 k-point) to 5.0 min (144 atoms, 9 k-points, bands at 17 k-points, cell with vacuum) on 16 vCPUs (AMD EPYC), summing to 10 min.", "HSE06 single point with band energies (24 atoms, 36 k-points, bands at 7 k-points, spin-polarised): 56 s on 16 vCPUs (AMD EPYC).", "HSE06 single point, 3 runs (spin-polarised, cell with vacuum): from 2.0 min (72 atoms, 4 k-points) to 5.0 min (96 atoms, 4 k-points) on 16 vCPUs (AMD EPYC), summing to 11 min.", "Together these used 13 vCPU-hours.", "These runs were for 3 cuts of its faces together."]}}